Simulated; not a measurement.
{"formula": "NiCu4Au5", "space_group": "P4/mmm", "property": "Bader charges", "method": {"name": "r²SCAN, with Bader's analysis of the density", "program": "our DFT code", "known_error": "In our tests on over 100 crystals, our DFT code's and VASP's mean charges of an element differed by 0.01 e in the median, and by about 0.3 e at most, in perchlorates, where our DFT code's match a calculation with all the electrons."}, "notes": ["A Bader charge is not an oxidation state: in a salt it's usually smaller, and in an alloy it also counts how the atoms share the space.", "Our own script averages the atoms' charges, and gives any maximum of the density on a bond between two like atoms of a non-metal or metalloid to those atoms.", "Electrons between the atoms, as in an electride, count as an atom's unless the density has a maximum there.", "The values leave out spin–orbit coupling."], "structure": {"cell": {"a": 2.883, "c": 17.329}, "sites": [["Ni", "1a", 0, 0, 0], ["Cu", "2g", 0, 0, 0.197], ["Cu", "2g", 0, 0, 0.3991], ["Au", "1d", 0.5, 0.5, 0.5], ["Au", "2h", 0.5, 0.5, 0.097], ["Au", "2h", 0.5, 0.5, 0.2982]], "relaxed_in": "r²SCAN", "starting_structure": "a calculated one from the Alexandria database"}, "values": {"mean_charges_e": {"Ni": 0.33, "Cu": 0.37, "Au": -0.36}, "mean_basin_volumes_Å3": {"Ni": 10.7, "Cu": 10.9, "Au": 17.9}}, "ground_state": {"method": "r²SCAN", "program": "our DFT code", "energy_above_hull_meV_per_atom": 28, "magnetic_order": "none"}, "run_times": {"this_property": ["Our DFT code, r²SCAN single point with Bader charges (10 atoms, 576 k-points): 30 s on 4 vCPUs (AMD EPYC)."]}}